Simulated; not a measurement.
{"formula": "HfZrAu2Ga2", "space_group": "P-6m2", "property": "surface energy and work function", "of": {"face": "(0 0 0 1)", "termination": "half a plane of Zr, with Ga at 1.43 Å beneath it as cut"}, "method": {"name": "r²SCAN on a slab", "program": "dft", "known_error": "In our r²SCAN tests, work functions were 0.2 eV too low on average and up to 0.7 (37 faces of 16 crystals), and five elements' mean surface energies within 21% of measurement; compounds' are untested."}, "notes": ["The surface stress is rough: in our test on one face of a metal, it went from 0.8 to 1.9 N/m with the mesh and the thickness.", "The cut leaves half of one plane on each side, and a face that ends in a whole plane can have very different values.", "The cut breaks 18.5 Zr–Au (3.19 Å), 18.5 Zr–Ga (2.88 Å), 6.2 Ga–Ga (2.86 Å) and 6.2 Hf–Zr (3.40 Å) bonds per nm², for the two new faces together.", "The slab is bare and stoichiometric. A learned potential (PET-OMat) chose its cut and starting positions, from which r²SCAN relaxed it. A reconstruction may have been missed, and no other thickness was tried.", "The values leave out spin–orbit coupling."], "values": {"surface_energy_J_per_m2": 1.83, "work_function_eV": 3.03, "tensile_surface_stress_averaged_over_directions_N_per_m": -1.0, "outer_atoms_move_out_from_slab_middle_A": {"Zr": -0.46}}, "structure": {"cell": {"a": 4.322, "c": 6.802}, "sites": [["Hf", "1a", 0, 0, 0], ["Zr", "1b", 0, 0, 0.5], ["Au", "2h", "1/3", "2/3", 0.2085], ["Ga", "2i", "2/3", "1/3", 0.2898]], "relaxed_in": "r²SCAN", "starting_structure": "a calculated one, made by putting other elements into a structure from the Materials Project or the Crystallography Open Database and relaxing it with the learned potential PET-OMat", "slab": {"atoms": 24, "thickness_A": 13.6, "surface_cell": {"a": 4.32, "b": 7.49, "gamma": 90.0}}}, "ground_state": {"method": "r²SCAN", "program": "dft", "energy_above_hull_meV_per_atom": 0, "magnetic_order": "none"}, "notes_on_the_results": {"notes": ["Another cut of this face gives 1.74 J/m², as the mean of its two sides."]}, "run_times": {"this_property": ["The learned potential PET-OMat, first guess at the structure, which DFT may not use (6 atoms): 9 s on 4 vCPUs (AMD EPYC).", "The learned potential PET-OMat, screening and relaxations of candidate slabs, 4 runs (at most 112 atoms): from 24 s (1 face) to 2.5 min (12 faces) on 16 vCPUs, summing to 4.7 min.", "r²SCAN relaxation in a fixed cell, 6 runs (cell with vacuum): from 9 s (12 atoms, 81 k-points, 5 steps) to 8.3 min (60 atoms, 25 k-points, 7 steps) on 16 vCPUs, summing to 17 min.", "r²SCAN single point, 4 runs: from 32 s (6 atoms, 1,690 k-points) to 3.2 min (6 atoms, 1,820 k-points) on 4 vCPUs (Intel Xeon), summing to 6.5 min.", "r²SCAN single point, 8 runs: from 41 s (12 atoms, 1,040 k-points) to 6.5 min (60 atoms, 49 k-points, cell with vacuum) on 16 vCPUs, summing to 16 min.", "Together these used 10 vCPU-hours.", "These runs were for 6 cuts of its faces together."]}}